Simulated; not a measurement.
{"formula": "PdPt4Ag4", "space_group": "I4/mmm", "property": "electric field gradients and quadrupole couplings", "method": {"name": "r²SCAN", "program": "our DFT code", "known_error": "These runs use's own PAW data, which differ from the ground state's."}, "notes": ["The gradients are for atoms at rest. Vzz is the tensor's principal value of largest size. A coupling is the size of eQVzz/h, for the isotope's tabulated quadrupole moment Q (Stone, IAEA, INDC(NDS)-0833, 2021).", "Spin–orbit coupling is left out, which can move the gradients at and beside Pt. In our tests it moved some heavy elements' by next to nothing, and Bi's in Bi₂Se₃ by over half.", "We haven't compared a gradient at Pt with measurement, so the known error doesn't cover it."], "caution": "Some of these results are doubtful; see the notes after them.", "values": {"sites": {"Pd": {"Vzz_1e21_V_per_m2": -1.69, "asymmetry": 0.0, "isotope": "105Pd", "quadrupole_coupling_size_MHz": 26.9, "highest_NQR_line_MHz": 8.07}, "Pt": {"Vzz_1e21_V_per_m2": 0.63, "asymmetry": 0.74, "Vzz_axis": "at right angles to c (towards a neighbouring Ag)"}, "Ag": {"Vzz_1e21_V_per_m2": 1.43, "asymmetry": 0.74}}}, "structure": {"cell": {"a": 8.485, "c": 4.009}, "sites": [["Pd", "2a", 0, 0, 0], ["Pt", "8i", 0.3401, 0, 0], ["Ag", "8h", 0.334, 0.334, 0]], "relaxed_in": "r²SCAN", "starting_structure": "a calculated one from the Alexandria database"}, "ground_state": {"method": "r²SCAN", "program": "our DFT code", "energy_above_hull_meV_per_atom": 85, "magnetic_order": "none"}, "notes_on_the_results": {"notes": ["By Löwdin's projections in our DFT code, Pt's d orbitals hold 9.13 electrons, and dxy + dx²−y² − (dxz + dyz)/2 − dz² is −0.05, with z along the axis of Vzz. These counts move charge from anions to cations, so they compare only between sites with like neighbours, and to about 0.03 electron. A positive imbalance makes Vzz more positive, but uneven p orbitals, which aren't counted, often outweigh it.", "The gradient at Pd and Pt is what is left of large parts that cancel. In our repeats of gradients over 0.3 × 10²¹ V/m² that passed our other checks, our DFT code's and VASP's sizes differed by over a quarter at 3 of 36 sites of Pd.", "At Pd and Ag, a coarser mesh of k-points may change the gradient by up to a quarter, or by 0.04 × 10²¹ V/m² where it is small."]}, "run_times": {"this_property": ["Our DFT code, r²SCAN single point with electric field gradients (9 atoms, 2,880 k-points): 56 s on 4 vCPUs (Intel Xeon).", "Our DFT code, r²SCAN single point with electric field gradients on a coarser k-mesh as a check (9 atoms, 1,296 k-points): 24 s on 4 vCPUs (Intel Xeon).", "Our DFT code, r²SCAN single point (9 atoms, 648 k-points): 19 s on 4 vCPUs (AMD EPYC).", "Together these used 6.6 vCPU-minutes."]}}